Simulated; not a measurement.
{"formula": "SmCoIn5", "space_group": "P4/mmm", "property": "optical response and colour of a metal", "method": {"name": "r²SCAN", "program": "our DFT code", "known_error": "In our tests on 21 metals, its reflectance near 633 nm missed the measured one by 4 percentage points in the median, but by 19 to 28 in copper, TiN and AuAl₂, and in an earlier test by 38 in VN."}, "notes": ["The spectrum is that of independent particles, without local fields or spin–orbit coupling. The free electrons' damping isn't calculated, but taken as 0.1 eV. The transitions between bands are smeared by 0.1 eV, and their lifetimes, which would smooth peaks and dips, are left out.", "A reflectance is a flat surface's at normal incidence, and the colour is that of its mirror reflection in daylight. They and ε are means over polarisations. The film is free-standing and has that mean ε, and the sunlight is AM1.5G. The sphere is far smaller than the wavelength, and a value for a range is a mean over photon energy.", "The 4f electrons of Sm are held in the core, so every transition from or to them is missing.", "The lowest plasmon is taken as the first energy at which ε₁ rises through zero with an ε₂ under 2, or under 5 if that zero is sharp. The strongest peak of energy loss can lie far higher. Over 8 eV ε₁ often grazes zero, so the plasmon can be many eV wide, and another zero could have counted. Its energy hasn't been tested against measurement.", "The remaining notes are on the crystal's structure and ground state.", "Sm is calculated as trivalent, with its 4f electrons held in the core, so their moment and levels are left out. Its PAW file is pslibrary's, regenerated with an added f projector that was set by agreement with VASP.", "r²SCAN puts the magnetic metals Cr, Fe and Co too low in energy beside many of their compounds, so one that has been made can seem unstable, most of all where that element is among its competing phases."], "structure": {"cell": {"a": 4.564, "c": 7.507}, "sites": [["Sm", "1a", 0, 0, 0], ["Co", "1b", 0, 0, 0.5], ["In", "1c", 0.5, 0.5, 0], ["In", "4i", 0, 0.5, 0.3096]], "relaxed_in": "r²SCAN", "starting_structure": "a calculated one from the Open Quantum Materials Database"}, "values": {"unscreened_plasma_energy_of_free_electrons_eV": 4.37, "least_unscreened_plasma_energy_over_polarisations_eV": 3.41, "polarisation_of_plasmon_and_onset": "across c", "lowest_plasmon_eV": 12.52, "interband_onset_eV": null, "reflectance_percent": {"450 nm": 63, "550 nm": 64, "633 nm": 59, "650 nm": 58}, "permittivity_at_633_nm": {"ε1": 8.0, "ε2": 35}, "interband_ε2": {"0.5 eV": 36, "0.75 eV": 36, "1 eV": 28, "1.25 eV": 26, "1.5 eV": 26, "2 eV": 36, "3 eV": 15, "5 eV": 7.8}, "colour_CIELAB": {"L*": 83, "a*": -2, "b*": 0, "C*": 2}, "sunlight_absorbed_by_an_opaque_piece_percent": 40, "daylight_through_a_10_nm_film_percent": 12, "width_of_hyperbolic_range_eV": 0.0, "absorption_of_a_small_sphere_in_water_um2_per_um3": {"400 to 700 nm": 11, "700 to 1350 nm": 4.7}, "mean_interband_ε2_from_800_to_2500_nm": 30}, "ground_state": {"method": "r²SCAN", "program": "our DFT code", "energy_above_hull_meV_per_atom": 1, "magnetic_order_without_4f_moments": "none"}, "notes_on_the_results": {"notes": ["The free electrons' plasma energy is 4.37 eV (4.8 across c and 3.4 along c). The plasmon is given for light polarised across c, where the crystal conducts best. That polarisation's ε₁ first rises through zero at 1.20 eV, but with an ε₂ of 24 that is too damped to count as a plasmon. The lowest zero that is sharp, or has little loss, is the plasmon at 12.52 eV.", "Up to 8 eV, the mean ε₂ of the transitions between bands has a local peak of 36 at 2.0 eV. For light polarised across c, the ε₂ of the transitions between bands is already over 1 at 0.3 eV, the lowest energy that is looked at, so no onset is given. A clear window, in which it stays under 1 just above the plasmon, is looked for only where the plasmon lies under 5 eV.", "At 633 nm, depending on the polarisation, it reflects 57% across c and 64% along c, a contrast of 7 points.", "The absorption of a small sphere of it in water has no strong, clear peak between 0.5 and 5 eV, but rises to 68 μm² per μm³ by 5 eV. The sphere's plasmon needs ε₁ near −3.5 and a small ε₂.", "From 0.57 eV to 1.19 eV, ε₁ is negative for one polarisation and positive for another, and that is the widest of several such stretches. But to count as hyperbolic it has to be larger in size than ε₂ in both, and no such range is 0.05 eV wide. Within that stretch it comes nearest at 0.76 eV, where ε is −17 + 38i across c and 13 + 43i along c."]}, "run_times": {"this_property": ["Our DFT code, r²SCAN single point with independent-particle optics (7 atoms, 384 k-points, 55 empty bands): 10 min on 4 vCPUs (AMD EPYC)."]}}